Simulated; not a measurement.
{"formula": "Mg2NiAl3", "space_group": "P6_3/mmc", "property": "Bader charges", "method": {"name": "r²SCAN, with Bader's analysis of the density", "program": "our DFT code", "known_error": "In our tests on over 100 crystals, our DFT code's and VASP's mean charges of an element differed by 0.01 e in the median, and by about 0.3 e at most, in perchlorates, where our DFT code's match a calculation with all the electrons."}, "notes": ["A Bader charge is not an oxidation state: in a salt it's usually smaller, and in an alloy it also counts how the atoms share the space.", "Our own script averages the atoms' charges, and gives any maximum of the density on a bond between two like atoms of a non-metal or metalloid to those atoms.", "Electrons between the atoms, as in an electride, count as an atom's unless the density has a maximum there."], "structure": {"cell": {"a": 5.248, "c": 8.128}, "sites": [["Mg", "4f", "1/3", "2/3", 0.0596], ["Ni", "2a", 0, 0, 0], ["Al", "6h", 0.8356, 0.6712, 0.25]], "relaxed_in": "r²SCAN", "starting_structure": "a calculated one from the Alexandria database"}, "values": {"mean_charges_e": {"Mg": 1.58, "Ni": -3.01, "Al": -0.05}, "mean_basin_volumes_Å3": {"Mg": 6.3, "Ni": 29.0, "Al": 18.5}}, "ground_state": {"method": "r²SCAN", "program": "our DFT code", "energy_above_hull_meV_per_atom": 23, "magnetic_order": "none"}, "run_times": {"this_property": ["Our DFT code, r²SCAN single point with Bader charges (12 atoms, 600 k-points): 32 s on 4 vCPUs (AMD EPYC)."]}}